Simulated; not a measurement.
{"subject": "Diffusion of one H adatom on bare TiC(100)", "series": ["Adatoms on bare TiC(100), in which the adatom changes", "H adatoms on bare faces of compounds and semiconductors, in which the substrate changes"], "substrate": "The cell has Ti₃₆C₃₆ and one adatom, in 9.17 × 9.17 Å at 90°, and is 22.0 Å high. The slab was cut from the bulk crystal, with 4 atomic layers. The lowest 2 are held at the bulk's places. Its lattice constants are r²SCAN+rVV10's. The clean slab was relaxed in each semilocal method, also from one random shake, which found nothing lower by over 0.02 eV.", "method": {"r²SCAN+rVV10": "Plane-wave PAW in the DFT code, with a cutoff of 510 eV (the middle of a smooth one), 4 × 4 k-points shifted off Γ, Gaussian smearing of 0.15 eV extrapolated to zero, and a dipole correction. Sites and saddles were run without spin, unless a test of each found a lower magnetic state. Each site and saddle is converged to 0.03 eV/Å on DFT's own forces, and each saddle's DFT curvature along its path is negative or nearly zero, unless a doubt says otherwise. Forces had an SCF tolerance of 1e-6 eV an atom, which is looser than the default. Each energy had the default, and the program's search for lower electronic states.", "rev-vdW-DF2": "Converged in the same way in the same cell, with a cutoff of 510 eV. Its points began at r²SCAN+rVV10's, and it had no search of its own for other sites or paths.", "RPBE": "Converged in the same way in the same cell, with a cutoff of 510 eV. Its points began at r²SCAN+rVV10's, and it had no search of its own for other sites or paths.", "search": "The learned potential PET-MAD-S v1.6.0 and then PET-OMat-S v1.0.0, corrected to this case's 8 r²SCAN+rVV10 points, proposed the structures. From 6 unlike places it found 1 site and traced 1 path between sites. Exchange with the surface's atoms isn't covered. Every energy here is DFT's, but which sites a saddle joins, and the stability of each point in other directions, rest on that corrected potential.", "left_out": "The energies have no zero-point or thermal part, and no spin–orbit coupling. The cell is neutral, and the surface has no defects but those named."}, "known_errors": ["Against 87 measured barriers on flat faces, mostly of metals, r²SCAN+rVV10's median error is 26% (0.08 eV), more often too high than too low, which misses our mark of 20%. Between cases that share an adatom or a substrate and differ by over 0.1 eV, it has the right order in 169 of 186 pairs, with a mean error of 47% of the mean difference. The measurements have errors too, and those of different laboratories sometimes differ severalfold. Only 9 of them aren't on metals (Ge(001), Si(001), TiO2(110), graphene), and there the median error is 31% (0.09 eV), or 26% in PBEsol.", "Against 26 measured adsorption energies of metal atoms, nearly all on metals, r²SCAN+rVV10's median error is 26% (0.53 eV; always guessing the measured median gives 15%), and it binds too strongly in 21. That misses our mark of 10%.", "A harder search from other starts, begun on another potential, was made for 19 random cases of this sort (4 slower ones, on the less symmetric faces above all, had not ended, and may do worse). It changed 1 of 18 barriers by over 0.03 eV (+0.12 eV), and 3 more had a value in only one of the searches. Rearranged structures are only met by chance, and it met one over 0.1 eV below the usual search's lowest in 4 of those cases. In one its lowest site was 0.1 eV (3%) lower.", "Thicker or wider slabs of this sort weren't tried with an adatom."], "meanings": "An adsorption energy is from the clean slab and the free atom, and is negative where the atom binds. A barrier for hopping is the highest saddle on the lowest route that was found from the adatom's lowest site to a copy of it, less that site's energy. A structure counts as rearranged, and not as a site, if an atom of the slab has left its place, or if the adatom lies over 2 Å below where it would touch the slab from above (by covalent radii).", "energies_eV": {"barrier for hopping, in the easiest direction": {"r²SCAN+rVV10": 1.073, "rev-vdW-DF2": 0.974, "RPBE": 0.993}, "adsorption energy": {"r²SCAN+rVV10": -2.872, "rev-vdW-DF2": -2.884, "RPBE": -2.618}}, "agreement_between_methods": ["The barrier for hopping spans 0.099 eV among these 3 methods, or 10% of their mean size.", "The adsorption energy spans 0.266 eV among these 3 methods, or 10% of their mean size.", "They agree on the sign of each energy that more than one of them gives."], "rates_per_second": {"about": "At 25, 100, 250 and 400 °C, for crossing one copy of that saddle from the site that its barrier counts from, by transition-state theory with no tunnelling or recrossing. Every method takes r²SCAN+rVV10's prefactors, which treat the adatom alone, on a held slab, as a quantum harmonic oscillator. The prefactors haven't been checked against measurements, and an error of 0.1 eV in a barrier changes a rate 49-fold at 25 °C and 5.6-fold at 400 °C.", "hopping, in the easiest direction": {"prefactor": "2.7e12, 2.4e12, 1.9e12, 1.7e12 (from vibrations of 4.9, 5.2 and 81.9 THz at the site, and 30.7 and 57.3 THz across the saddle)", "r²SCAN+rVV10": "2.0e-6, 7.6e-3, 8.9e1, 1.6e4", "rev-vdW-DF2": "9.3e-5, 1.7e-1, 8.0e2, 8.7e4", "RPBE": "4.4e-5, 9.1e-2, 5.3e2, 6.2e4", "fastest_over_slowest": "47, 22, 9, 5.5"}}, "routes_in_r²SCAN+rVV10": {"barrier for hopping, in the easiest direction": "Routes of this height span the whole plane. On the corrected potential one of them has 1 move, of 3.1 Å, and advances by (-3.1, 0.0) Å."}, "sites_and_saddles_in_r²SCAN+rVV10": {"lowest site": {"nearest_neighbours_A": "1 C at 1.12", "height_over_the_clean_slab's_outermost_atom_A": 1.18, "most_displaced_atom_of_the_slab": "C, by 0.06 Å", "adatom's_Bader_charge_e": 0.0, "adatom's_Hirshfeld_moment_muB": 0.0, "change_in_the_work_function_eV": -0.32, "atoms_around_the_adatom_A": "H 0.00 0.00 0.00; C 0.03 0.03 -1.12; Ti -1.53 -1.53 -1.29; Ti 1.58 -1.53 -1.29; Ti -1.53 1.59 -1.29; Ti 1.58 1.59 -1.29; C 0.03 -3.03 -1.18; C -3.04 0.03 -1.18; C 3.09 0.03 -1.18; C 0.03 3.10 -1.18; Ti 0.02 0.03 -3.38; C -1.50 -1.49 -3.35; C 1.55 -1.49 -3.35; C -1.50 1.56 -3.35; C 1.55 1.56 -3.35"}, "saddle of the hop": {"energy_over_the_lowest_site_eV": 1.073, "nearest_neighbours_A": "2 C at 1.63, 2 Ti at 1.81", "height_over_the_clean_slab's_outermost_atom_A": 0.71, "most_displaced_atom_of_the_slab": "Ti, by 0.08 Å", "adatom's_Bader_charge_e": -0.08, "adatom's_Hirshfeld_moment_muB": 0.0, "change_in_the_work_function_eV": -0.12, "adatom's_rough_share_of_the_motion_along_the_path": 0.88, "atoms_around_the_adatom_A": "H 0.00 0.00 0.00; C -1.50 0.00 -0.64; C 1.50 0.00 -0.64; Ti 0.00 1.60 -0.84; Ti 0.00 -1.60 -0.84; C 0.00 1.53 -2.89; C 0.00 -1.53 -2.89; Ti -1.52 0.00 -2.92; Ti 1.52 0.00 -2.92; C -1.53 3.07 -0.72; C 1.53 3.07 -0.72; C 1.53 -3.07 -0.72; C -1.53 -3.07 -0.72; Ti -3.05 1.54 -0.80; Ti -3.05 -1.54 -0.80; Ti 3.05 1.54 -0.80; Ti 3.05 -1.54 -0.80"}}, "clean_surface": {"work_function_eV": {"r²SCAN+rVV10": 4.51, "rev-vdW-DF2": 4.66, "RPBE": 4.27}, "top_layer's_d_band_centre_from_the_Fermi_level_eV": {"r²SCAN+rVV10": {"Ti": 1.91}}}, "free_atom": {"moment_muB": {"r²SCAN+rVV10": 1.0, "rev-vdW-DF2": 1.0, "RPBE": 1.0}}, "run_times": ["r²SCAN+rVV10 relaxation of a clean slab (72 atoms): 227 s on 16 vCPUs (AMD EPYC).", "search for sites and paths on the learned potential PET-MAD-S v1.6.0 (73 atoms): 64 s on 8 vCPUs (AMD EPYC).", "r²SCAN+rVV10 single points that steer the search in the DFT code (73 atoms): 16 s on one H100.", "search for sites and paths on the learned potential PET-OMat-S v1.0.0, corrected to the DFT points so far, 2 runs (73 atoms): 84 to 94 s each on 8 vCPUs (Intel Xeon).", "r²SCAN+rVV10 points that settle a minimum, and its search for lower states, in the DFT code (73 atoms): 37 s on one H100.", "r²SCAN+rVV10 points that settle a saddle, and its search for lower states, in the DFT code (73 atoms): 38 s on one H100.", "r²SCAN+rVV10 single point of a clean slab, with the search for lower states, in the DFT code (72 atoms): 407 s on 16 vCPUs (Intel Xeon).", "r²SCAN+rVV10 states of a free atom in the DFT code (1 atoms): 43 s on 8 vCPUs (AMD EPYC).", "r²SCAN+rVV10 single points for the adatom's vibrations in the DFT code, 2 runs (73 atoms): 22 to 31 s each on one H100.", "rev-vdW-DF2 relaxation of a clean slab, 2 runs (72 atoms): 14 to 147 s each on 16 vCPUs (AMD EPYC).", "rev-vdW-DF2 single point of a clean slab, with the search for lower states, in the DFT code (72 atoms): 170 s on 16 vCPUs (AMD EPYC).", "rev-vdW-DF2 states of a free atom in the DFT code (1 atoms): 23 s on 8 vCPUs (AMD EPYC).", "rev-vdW-DF2 points that settle a minimum, and its search for lower states, in the DFT code (73 atoms): 31 s on one H100.", "rev-vdW-DF2 points that settle a saddle, and its search for lower states, in the DFT code (73 atoms): 31 s on one H100.", "RPBE relaxation of a clean slab, 2 runs (72 atoms): 15 to 129 s each on 16 vCPUs (AMD EPYC).", "RPBE single point of a clean slab, with the search for lower states, in the DFT code (72 atoms): 159 s on 16 vCPUs (AMD EPYC).", "RPBE states of a free atom in the DFT code (1 atoms): 10 s on 8 vCPUs (AMD EPYC).", "RPBE points that settle a minimum, and its search for lower states, in the DFT code (73 atoms): 27 s on one H100.", "RPBE points that settle a saddle, and its search for lower states, in the DFT code (73 atoms): 30 s on one H100."]}